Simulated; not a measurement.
{"formula": "PbB4O7", "space_group": "Pmn2_1", "property": "point defect", "of": {"defect": "interstitial H"}, "method": {"name": "DD-RSH-CAM supercell at one k-point, with the atoms held where r²SCAN left them after a search in PBEsol, and corrected for its size", "program": "VASP 6.6.1, with our DFT code for the band gap and the permittivities, and pydefect 0.10.1 for the correction", "known_error": "Hydrogen's levels were 0.13 eV from measured ones on average in eight semiconductors, though in wide gaps it came out deep where a shallow state is also seen."}, "notes": ["Charges from +1 to −1 were calculated, in a supercell of 120 atoms whose images lie 9.6 Å apart. There, at one mean-value k-point, away from Γ, VASP relaxed eleven defect structures with PBEsol, and then, with r²SCAN, the best at each charge that the defect held. A relaxation stops, often at its first step in the second functional, once it is predicted to gain under 4 meV more in the first or 8 meV in the second, and that gain is counted. One that runs out of steps may have up to 50 meV left. The size correction (after Kumagai and Oba) uses a static permittivity of 12 to 22 by axis.", "VASP then ran DD-RSH-CAM on four of the defect's structures and on the perfect cell, with the atoms held. Those are the states that were stable in r²SCAN or might become so, and the hybrid hasn't tested any other charge. The valence-band top is the perfect cell's highest level, moved by r²SCAN's step from its k-point to the true top, and the gap of 6.9 eV is DD-RSH-CAM's by our DFT code. These values leave out spin–orbit coupling, which narrows the ground state's gap by 0.58 eV. DD-RSH-CAM's share of exact exchange falls from 100% at short range to 27% at long range, which is the inverse of the crystal's electronic permittivity, and is half way between at 0.3 Å.", "Only its likeliest places were calculated, so a lower one may have been missed. Only the nearest neighbours are listed, so longer bonds may be left out.", "In our tests on nine oxides of Zn, Cd or main-group metals, DD-RSH-CAM's gap was always wider than the measured one, by 0.7 eV on average. So this gap may be too wide, and levels may lie nearer one edge or both than is given.", "The remaining notes are on the crystal's structure and ground state.", "The gap in r²SCAN is typically 20 to 30% too narrow, by our tests.", "With spin–orbit coupling a gap in r²SCAN is usually too narrow, so it needn't be nearer the real one than the gap without."], "structure": {"cell": {"a": 10.858, "b": 4.46, "c": 4.249}, "sites": [["Pb", "2a", 0, 0.1962, 0], ["B", "4b", 0.1221, 0.6741, 0.4926], ["B", "4b", 0.2485, 0.8233, 0.9653], ["O", "2a", 0, 0.7641, 0.3852], ["O", "4b", 0.1367, 0.7304, 0.8245], ["O", "4b", 0.1446, 0.3609, 0.419], ["O", "4b", 0.2194, 0.872, 0.3197]], "relaxed_in": "r²SCAN", "starting_structure": "a measured one from the Crystallography Open Database"}, "values": {"host_band_gap_eV": 6.88, "stable_charges": [1, -1], "transition_levels": [{"charges": "+1/-1", "above_valence_band_eV": 5.0, "below_conduction_band_eV": 1.87}]}, "ground_state": {"method": "r²SCAN", "program": "our DFT code", "energy_above_hull_meV_per_atom": 0, "magnetic_order": "none"}, "notes_on_the_results": {"notes": ["As the Fermi level rises through the gap, the defect's charge goes from +1 to −1. (+1/−1) lies 5.00 eV above the valence-band top and 1.87 eV below the conduction-band bottom. It takes more than one electron at once (negative U), and there the charge 0 lies 1.34 eV higher.", "Counting from the valence-band top, the study from r²SCAN's energies, in HSE06's gap of 5.6 eV, has (+1/−1) at 4.13 eV. That puts (+1/−1) 1.50 eV below HSE06's conduction-band bottom.", "At a charge of +1, it has 1 O at 0.99 Å. At a charge of −1, it has 1 B at 1.20 Å, and one B atom has moved 0.7 Å towards it."]}, "run_times": {"this_property": ["Our DFT code, r²SCAN DFPT permittivity and Born charges with their ground state (24 atoms, 60 k-points, further k-points of its own for the field's response): 13 s on 16 vCPUs (AMD EPYC).", "Our DFT code, RPA@r²SCAN dielectric matrix at one q-point with its ground state (24 atoms, 4 k-points, 858 empty bands, 150 eV screening cutoff): 24 s on 16 vCPUs (Intel Xeon).", "Our DFT code, DD-RSH-CAM single point (24 atoms, 36 k-points): 37 s on 16 vCPUs (Intel Xeon).", "Our DFT code, DD-RSH-CAM's screened stand-in single point with band energies (24 atoms, 36 k-points, bands at 3 k-points): 79 s on 16 vCPUs (Intel Xeon).", "Our DFT code, r²SCAN single point (24 atoms, 60 k-points): 11 s on 4 vCPUs (AMD EPYC).", "Our DFT code, HSE06 single point with band energies (24 atoms, 36 k-points, bands at 3 k-points): 42 s on 16 vCPUs (AMD EPYC).", "Our DFT code, r²SCAN single point with band energies (24 atoms, 147 k-points, bands at 4 k-points): 23 s on 4 vCPUs (Intel Xeon).", "Our DFT code, r²SCAN DFPT Γ-point phonons, permittivity and Born charges with their ground state (24 atoms, 60 k-points, further k-points of its own for the field's response): 50 s on 16 vCPUs (AMD EPYC).", "pydefect, finite-size charge corrections, 19 runs: 1 to 3 s each on 4 vCPUs (AMD EPYC), summing to 34 s.", "Its runs, timed or not, include those on the perfect crystal, and the semilocal search for the defect's structures."]}}